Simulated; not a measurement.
{"formula": "GdBiO2Br2", "space_group": "P4mm", "property": "electric field gradients and quadrupole couplings", "method": {"name": "r²SCAN+rVV10", "program": "dft", "known_error": "In our tests on 74 crystals, none a known magnet or with a U, 83 quadrupole couplings lay typically 10% from the measured ones, but small ones can be far off, and in four salts with nearly degenerate d orbitals Fe's Mössbauer splittings were mostly 1.6 to 3 times too large."}, "notes": ["The gradients are for atoms at rest. Vzz is the tensor's principal value of largest size. A coupling is the size of eQVzz/h, for the isotope's tabulated quadrupole moment Q (Stone, IAEA, INDC(NDS)-0833, 2021, and for Bi arXiv:2503.19488). A site's number counts its element's sites in the structure's order. The gradients are calculated with harder PAW data than usual, which can change the gradients at elements other than Bi by about a tenth.", "Spin–orbit coupling is left out, which can move the gradients at and beside Gd and Bi. In our tests it moved some heavy elements' by next to nothing, and Bi's in Bi₂Se₃ by over half.", "The gradient at Gd is less sure than the known error says: in our tests on three metals, Gd's was 0.4 to 1.6 times the measured one.", "The gradients are those of the magnetic state, whose order, uneven filling of the orbitals or slight distortion can give a site a gradient or an asymmetry that the structure's symmetry forbids. Where it makes a site's atoms differ, the largest is given. An NQR line leaves out the hyperfine field of that order, which would split it.", "The remaining notes are on the crystal's structure and ground state.", "Without spin–orbit coupling, a wide gap in r²SCAN+rVV10 of an oxide of Bi is typically within about 10% of the measured edge of absorption.", "With spin–orbit coupling a gap in r²SCAN+rVV10 is usually too narrow, so it needn't be nearer the real one than the gap without.", "r²SCAN+rVV10 can choose the wrong magnetic order, or give one to a crystal that really has none."], "caution": "Some of these results are doubtful; see the notes after them.", "structure": {"cell": {"a": 3.905, "c": 8.024}, "sites": [["Gd", "1a", 0, 0, 0], ["Bi", "1b", 0.5, 0.5, 0.3], ["O", "2c", 0.5, 0, 0.1478], ["Br", "1a", 0, 0, 0.5027], ["Br", "1b", 0.5, 0.5, 0.8128]], "relaxed_in": "r²SCAN+rVV10", "starting_structure": "a calculated one, made by putting other elements into a structure from the Materials Project or the Crystallography Open Database and relaxing it with the learned potential PET-OMat"}, "values": {"sites": {"Gd": {"Vzz_1e21_V_per_m2": 12.8, "asymmetry": 0.0, "isotope": "155Gd", "quadrupole_coupling_size_MHz": 394, "highest_NQR_line_MHz": 197}, "Bi": {"Vzz_1e21_V_per_m2": -11.7, "asymmetry": 0.0, "Vzz_axis": "along c", "isotope": "209Bi", "quadrupole_coupling_size_MHz": 120, "highest_NQR_line_MHz": 19.9}, "O": {"Vzz_1e21_V_per_m2": -3.9, "asymmetry": 0.9, "isotope": "17O", "quadrupole_coupling_size_MHz": 2.42, "highest_NQR_line_MHz": 0.65}, "Br1": {"Vzz_1e21_V_per_m2": -1.72, "asymmetry": 0.0, "isotope": "79Br", "quadrupole_coupling_size_MHz": 12.8, "highest_NQR_line_MHz": 6.4}, "Br2": {"Vzz_1e21_V_per_m2": -9.02, "asymmetry": 0.0, "isotope": "79Br", "quadrupole_coupling_size_MHz": 67.3, "highest_NQR_line_MHz": 33.7}}}, "ground_state": {"method": "r²SCAN+rVV10", "program": "dft", "energy_above_hull_meV_per_atom": 3, "magnetic_order": "antiferromagnetic"}, "notes_on_the_results": {"notes": ["By Löwdin's projections, Bi's p orbital along the axis of Vzz holds 0.60 electrons, and the two across it 0.56 each on average. These counts move charge from anions to cations, so they compare only between sites with like neighbours, and to about 0.03 electron. In our tests an imbalance of under 0.2 electron followed the gradient poorly.", "Where the asymmetry is near 1, Vzz's sign and axis say little.", "The remaining notes are on the crystal's structure and ground state.", "The crystal's relaxation moved far from the starting structure."]}, "run_times": {"this_property": ["r²SCAN+rVV10 single point with electric field gradients (12 atoms, 150 k-points, spin-polarised, 800 eV cutoff): 5.2 min on 4 vCPUs (Intel Xeon).", "r²SCAN+rVV10 single point (12 atoms, 150 k-points, spin-polarised): 72 s on 4 vCPUs (Intel Xeon).", "Together these used 26 vCPU-minutes."]}}